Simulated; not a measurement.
{"formula": "UNCl", "space_group": "C2/m", "property": "magnetic ground state among collinear orders", "method": {"name": "r²SCAN+rVV10", "program": "dft", "known_error": "On compounds of Ce, Yb and the actinides in our tests, it told rightly whether a magnet has a net moment or is an antiferromagnet in 29 of 41, and gave moments to 30 of 43 that have no magnetic order. Its competing phases and elements may have used any of our builds. Put on one zero, their energies agreed within 0.13 meV per atom in nine of ten, but about one magnetic run in fifty ended in another state."}, "notes": ["The moments are spins alone, and a site's is that within a sphere whose radius is about 0.4 of its atom's shortest bond.", "The values with spin–orbit coupling rest on a further run, with no atom moved and the spins started along c. All the others leave it out. A small change in an actinide's spin doesn't show that the coupling matters little.", "The polarisation is averaged over about 0.1 eV.", "A partly filled 5f shell has several states in r²SCAN, and a calculation can end in one that is up to 0.1 eV per atom above the lowest, with another gap and another ranking of the magnetic orders. In our tests against measurement, r²SCAN bound U₂N₃ too strongly, by 0.12 to 0.15 eV per atom, though it had UN's formation energy right.", "The moments on uranium are the spins alone, without the orbital moment, which opposes the spin and is usually as large or larger. The real moments on uranium, and their order, may be quite different, or they may vanish.", "r²SCAN+rVV10 can give a metal moments that are too large, or that the real one lacks, and can choose the wrong order."], "caution": "Some of these results are doubtful; see the notes after them.", "structure": {"cell": {"a": 6.584, "b": 3.814, "c": 9.753, "beta": 102.94}, "sites": [["U", "4i", 0.1155, 0, 0.3503], ["N", "4i", 0.1991, 0, 0.5929], ["Cl", "4i", 0.3834, 0, 0.152]], "relaxed_in": "r²SCAN+rVV10", "starting_structure": "a calculated one from the Alexandria database"}, "values": {"magnetic_order": "ferromagnetic", "kind_of_order_is_decided_in_this_method": false, "net_moment_μB_per_formula_unit": 2.0, "magnetisation_T": 0.39, "site_moments_μB": {"U": 1.58, "N": -0.12}, "spin_polarisation_at_fermi_level_percent": 100, "whole_band_gap_of_the_insulating_spin_eV": 2.36, "with_spin_orbit": {"sizes_of_spin_moments_μB": {"U": 1.45}, "net_spin_moment_μB_per_formula_unit": 1.87}, "without_it_on_the_same_k_points": {"sizes_of_spin_moments_μB": {"U": 1.58}, "net_spin_moment_μB_per_formula_unit": 2.0}, "list_of_orders": [{"order": "parallel spins", "energy_meV_per_magnetic_atom": 0}, {"order": "spins opposed in none of the U–U pairs at 3.58 Å, none at 3.60 Å and all at 6.66 Å", "energy_meV_per_magnetic_atom": 0.3}, {"order": "spins opposed in half of the U–U pairs at 3.58 Å, none at 3.60 Å and half at 6.66 Å", "energy_meV_per_magnetic_atom": 41}, {"order": "spins opposed in none of the U–U pairs at 3.58 Å, half at 3.60 Å and all at 6.66 Å", "energy_meV_per_magnetic_atom": 65}, {"order": "spins opposed in all of the U–U pairs at 3.58 Å, all at 3.60 Å and none at 6.66 Å", "energy_meV_per_magnetic_atom": 76}]}, "ground_state": {"method": "r²SCAN+rVV10", "program": "dft", "energy_above_hull_meV_per_atom": 41}, "notes_on_the_results": {"notes": ["By their coarse meshes of k-points, the list's energies can be several meV off.", "The crystal's relaxation moved far from the starting structure.", "The crystal's structure is within 0.1 Å of space group R-3m.", "The crystal lies 41 meV per atom above another structure of this formula, a measured one (COD 1537496) in space group P4/nmm.", "The magnetic order is undecided, since the lowest states are too close to rank with confidence. One of them has opposed spins and no net moment, and the values are for another.", "This is the lowest state found from 20 collinear starts. The list's distances and energies, per U, are from rougher runs with fewer k-points, on the structure relaxed from parallel spins. With the two compared states relaxed and with the full k-points, the best other state lies 0.3 meV per U higher. The list leaves out further states, from +65 up.", "It is a half-metal, with its gap in the minority spin. r²SCAN puts the filled 5f levels of uranium too high and the empty ones too low, which can close a gap, and then makes its magnetic order and spin polarisation unreliable. Such salts are usually insulators, so the real crystal may well have a gap."]}}